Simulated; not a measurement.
{"formula": "CoSF", "space_group": "P2/m", "property": "band gap", "method": {"name": "HSE06, without phonons or spin–orbit coupling", "program": "dft", "known_error": "In our tests on 44 magnetic insulators of 3d metals, HSE06 missed the measured gap, mostly an edge of absorption, by 0.7 eV on average, and was usually too wide."}, "notes": ["Whether the gap is direct is judged in the zone of the magnetic cell, which is twice as large as the crystal's primitive cell and folds its bands.", "The remaining notes are on the crystal's structure and ground state.", "r²SCAN can choose the wrong magnetic order, or give one to a crystal that really has none."], "values": {"band_gap_eV": 2.26, "gap_type": "indirect", "least_direct_gap_eV": 2.41}, "structure": {"cell": {"a": 4.422, "b": 3.245, "c": 5.65, "beta": 96.63}, "sites": [["Co", "1a", 0, 0, 0], ["Co", "1h", 0.5, 0.5, 0.5], ["S", "2m", 0.2066, 0, 0.6168], ["F", "2n", 0.2482, 0.5, 0.138]], "relaxed_in": "r²SCAN", "starting_structure": "a calculated one from the Open Quantum Materials Database"}, "ground_state": {"method": "r²SCAN", "program": "dft", "energy_above_hull_meV_per_atom": 137, "band_gap_eV": 0.94, "magnetic_order": "antiferromagnetic"}, "run_times": {"this_property": ["HSE06 single point with band energies (12 atoms, 48 k-points, bands at 7 k-points, spin-polarised): 45 s on 16 vCPUs (AMD EPYC)."]}}